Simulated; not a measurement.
{"formula": "AlTi4N3", "space_group": "P6_3/mmc", "property": "relaxed structure and ground state", "method": {"name": "r²SCAN-L", "program": "VASP 6.6.1", "in_general": "The crystal is relaxed with density functional theory in VASP, a plane-wave PAW code, using r²SCAN-L, a meta-GGA functional that takes the density's Laplacian in place of the orbitals' kinetic energy, with spin. DFT starts from a learned potential's guess (PET-MAD or PET-OMat) where that lies near the starting structure, and from the starting structure too where the guess goes far. A few collinear magnetic orders are tried wherever a moment survives, and the relaxation keeps the starting symmetry unless such an order lowers it. All this is at 0 K, for perfectly ordered crystals, without zero-point energy, spin–orbit coupling, a Hubbard U or long-range dispersion forces. VASP gives the energies, forces and stresses, and our own optimiser moves the atoms and the cell, with the stress corrected for the finite cutoff. With moments it converges badly in VASP at these settings. In our tests on 16 small magnets a tenth of its runs failed, and only four crystals had a result after four or more hours on 16 CPUs. Four elements that it doesn't take here converged in it to energies that seem too low by over 0.1 eV per atom, and a compound could do the same.", "caveats": ["In our tests this functional took one or more elements, which it isn't run on, to energies that seem too low by over 0.1 eV per atom. A compound could do the same."]}, "values": {"volume_Å3_per_atom": 11.24, "density_g_per_cm3": 4.81, "formation_energy_eV_per_atom": -1.574, "band_gap_eV": 0.0, "magnetic_order": "none"}, "structure": {"cell": {"a": 2.981, "c": 23.384}, "sites": [["Al", "2c", "1/3", "2/3", 0.25], ["Ti", "4e", 0, 0, 0.1549], ["Ti", "4f", "1/3", "2/3", 0.054], ["N", "2a", 0, 0, 0], ["N", "4f", "1/3", "2/3", 0.6054]], "relaxed_in": "r²SCAN-L", "starting_structure": "a measured one from the Crystallography Open Database", "before_relaxation": {"space_group": "P6_3/mmc", "cell": {"a": 2.991, "c": 23.396}, "sites": [["Al", "2c", "1/3", "2/3", 0.25], ["Ti", "4e", 0, 0, 0.1547], ["Ti", "4f", "1/3", "2/3", 0.0542], ["N", "2a", 0, 0, 0], ["N", "4f", "1/3", "2/3", 0.605]]}}, "measured": ["Measured at an unlisted temperature: a = 2.991 Å and c = 23.396 Å (Rawn et al., Materials Research Bulletin 35, 1785, 2000; COD 1526338). The relaxed volume is 0.7% smaller. In the measured cell, the relaxed fractional coordinates put every atom within 0.01 Å of its measured place."], "notes_on_the_results": {"notes": ["Relaxed AlTi₄N₃: space group P6_3/mmc, 16 atoms in the primitive cell, 11.24 Å³ per atom, 4.81 g/cm³", "Neighbours: Al has 6 Ti at 2.81 Å and 6 Al at 2.98 Å [anticuboctahedron]. Ti1 has 3 N at 2.07 Å, 3 Al at 2.81 Å and 9 Ti (3 at 2.92 and 6 at 2.98 Å). Ti2 has 6 N (3 at 2.10 and 3 at 2.13 Å) and 12 Ti (3 at 2.92, 6 at 2.98 and 3 at 3.06 Å) [TiN₆ octahedron]. N1 has 6 Ti at 2.13 Å. N2 has 6 Ti (3 at 2.07 and 3 at 2.10 Å).", "Formation energy: −1.574 eV per atom, from fcc Al (space group Fm-3m), hcp Ti (space group P6_3/mmc) and N₂ molecules.", "Magnetism: no moments. No lower state came from starting with parallel spins.", "Band gap (r²SCAN-L): none, as the valence and conduction bands overlap, by at least 0.33 eV. The density of states at the Fermi level, averaged over about 0.1 eV, is 0.15 per eV per atom."]}, "run_times": {"this_calculation": ["VASP, r²SCAN-L single point, 3 runs (16 atoms, light settings): from 4.3 min (242 k-points) to 20 min (36 k-points, spin-polarised) on 4 vCPUs, summing to 40 min.", "VASP, r²SCAN-L single point (16 atoms, 338 k-points): 5.3 min on 16 vCPUs (AMD EPYC).", "The learned potential PET-OMat, finite-difference Hessian to precondition DFT's relaxation, 2 runs (16 atoms): 11 to 15 s each on 4 vCPUs.", "VASP, r²SCAN-L relaxation, 2 runs (16 atoms): 13 min (338 k-points, 3 steps) and 14 min (200 k-points, 4 steps) on 16 vCPUs (AMD EPYC).", "VASP, r²SCAN-L single point with band energies (16 atoms, 338 k-points, bands at 388 k-points): 18 min on 16 vCPUs (AMD EPYC).", "Together these used 16 vCPU-hours."]}}